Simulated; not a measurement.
{"formula": "Rh2MnSn", "space_group": "Fm-3m", "property": "relaxed structure and ground state", "method": {"name": "r²SCANh", "program": "dft", "in_general": "The crystal is relaxed with density functional theory in a plane-wave PAW code, using r²SCANh, a hybrid of r²SCAN with a tenth of exact exchange, with spin. DFT starts from a learned potential's guess (PET-MAD or PET-OMat) where that lies near the starting structure, and from the starting structure too where the guess goes far. A few collinear magnetic orders are tried wherever a moment survives, and the relaxation keeps the starting symmetry unless such an order lowers it. All this is at 0 K, for perfectly ordered crystals, without zero-point energy, spin–orbit coupling, a Hubbard U or long-range dispersion forces. Here r²SCAN relaxes each crystal first and searches its magnetic orders. r²SCANh then relaxes it again on a coarser k-mesh, and its energy is corrected to the usual mesh by the change that r²SCAN shows between the two. That leaves an error of about 2 meV per atom in an insulator, and up to 20 in a metal. Where both functionals give a crystal no moments and a gap of over 0.15 eV, and r²SCAN shows that the coarser mesh displaces its structure, that is corrected in the same way.", "caveats": ["In a magnetic alloy or element, r²SCANh has several states of the d orbitals, and one of lower symmetry may lie below this one. In our tests in HSE06 one did in four of eight such metals, by 0.04 to 0.21 eV per atom. Opposed spins can themselves lower the symmetry and reach such a state, so the difference between the two orders may be off by as much."]}, "notes": ["In a magnetic alloy or element, r²SCANh has several states of the d orbitals, and one of lower symmetry may lie below this one. In our tests in HSE06 one did in four of eight such metals, by 0.04 to 0.21 eV per atom. Opposed spins can themselves lower the symmetry and reach such a state, so the difference between the two orders may be off by as much.", "r²SCANh began from r²SCAN's result, and ran on a coarser k-mesh. Its energy is corrected to the usual mesh by the change that r²SCAN shows between the two, which in a metal leaves it uncertain by 5 to 20 meV per atom."], "values": {"volume_Å3_per_atom": 15.23, "density_g_per_cm3": 10.34, "formation_energy_eV_per_atom": -0.73, "band_gap_eV": 0.0, "magnetic_order": "ferromagnetic", "net_spin_moment_μB_per_formula_unit": 5.1, "largest_atomic_spin_moment_μB": 4.15}, "structure": {"cell": {"a": 6.247}, "sites": [["Rh", "8c", 0.25, 0.25, 0.25], ["Mn", "4a", 0, 0, 0], ["Sn", "4b", 0.5, 0.5, 0.5]], "relaxed_in": "r²SCANh", "starting_structure": "a measured one from the Crystallography Open Database", "before_relaxation": {"space_group": "Fm-3m", "cell": {"a": 6.242}, "sites": [["Rh", "8c", 0.25, 0.25, 0.25], ["Mn", "4a", 0, 0, 0], ["Sn", "4b", 0.5, 0.5, 0.5]]}}, "measured": ["Measured at an unlisted temperature: a = 6.242 Å (Suits, Solid State Communications 18, 423, 1976; COD 1539535). The relaxed volume is 0.2% larger."], "notes_on_the_results": {"notes": ["Relaxed Rh₂MnSn: space group Fm-3m, 4 atoms in the primitive cell, 15.23 Å³ per atom, 10.34 g/cm³", "Neighbours: Rh has 4 Mn at 2.70 Å, 4 Sn at 2.70 Å and 6 Rh at 3.12 Å. Mn has 8 Rh at 2.70 Å and 6 Sn at 3.12 Å. Sn has 8 Rh at 2.70 Å and 6 Mn at 3.12 Å.", "Formation energy: −0.730 eV per atom, from fcc Rh (space group Fm-3m), antiferromagnetic δ-Mn (space group Im-3m, not its usual form) and grey Sn (space group Fd-3m).", "Magnetism: ferromagnetic, with a net moment of 5.10 μB per formula unit (μ₀M = 0.976 T). The moments within atomic spheres, whose radii are about 0.4 of each atom's shortest bond and so grow with it, are Rh 0.52, Mn 4.15 μB. r²SCAN searched the magnetic orders from six collinear starts, and its best with opposed spins was then relaxed in r²SCANh too. In r²SCANh that lies 166 meV per Mn above parallel spins, give or take 80 on these k-meshes. In r²SCAN itself, the best order with opposed spins lies 132 meV per Mn above parallel spins.", "r²SCAN had relaxed the crystal to 15.28 Å³ per atom.", "Band gap (r²SCANh): none, so it is a metal."]}, "run_times": {"this_calculation": ["r²SCAN single point, 9 runs (spin-polarised): from 5 s (4 atoms, 5×5×5 k-mesh) to 28 s (16 atoms, 128 k-points, light settings) on 4 vCPUs (Intel Xeon), summing to 1.8 min.", "r²SCAN single point, 2 runs (8 atoms, 864 k-points, spin-polarised): 5 to 7 s each on 16 vCPUs (AMD EPYC).", "r²SCAN relaxation, 2 runs (4 atoms, spin-polarised, 4 steps): 7 s (9×9×9 k-mesh) and 16 s (15×15×15 k-mesh) on 4 vCPUs (Intel Xeon 6975P-C).", "r²SCAN relaxation (8 atoms, 338 k-points, spin-polarised, 5 steps): 7 s on 16 vCPUs (AMD EPYC).", "r²SCAN single point (4 atoms, 8×8×8 k-mesh, spin-polarised, light settings): 10 s on 4 vCPUs (Intel Xeon).", "r²SCANh single point, 4 runs (spin-polarised): from 41 s (4 atoms, 8×8×8 k-mesh) to 2.6 min (8 atoms, 256 k-points) on 16 vCPUs (AMD EPYC), summing to 6.5 min.", "r²SCANh relaxation, 2 runs (spin-polarised, 4 steps): 1.8 min (4 atoms, 8×8×8 k-mesh) and 14 min (8 atoms, 256 k-points) on 16 vCPUs (AMD EPYC).", "Together these used 6.2 vCPU-hours."]}}